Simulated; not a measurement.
{"formula": "RaHoAgS3", "space_group": "C2/m", "property": "refractive index and optical absorption", "method": {"name": "r²SCAN+rVV10 by independent particles, moved to HSE06's gap, without excitons, local fields, phonons or spin–orbit coupling", "program": "our DFT code", "known_error": "We have no test with 4f electrons held in the core, and in our tests on 54 other crystals with direct gaps over 1.2 eV, it missed the refractive index measured below the gap by 3% on average."}, "notes": ["The 4f electrons of Ho are held in the core, so every transition from or to them is missing, and the real crystal can absorb light below these onsets.", "The onsets share the error of HSE06's gap. In our tests on 80 compounds of Cu or Ag, HSE06 missed the measured gap by 0.35 eV on average, and was usually too narrow.", "Coordinates of k are in the reciprocal axes of the conventional cell.", "The remaining notes are on the crystal's structure and ground state.", "Nearly all the compounds of Ra from which the hull is built are copies of like elements' compounds, so a missing competing phase is likelier than usual.", "Ho is calculated as trivalent, with its 4f electrons held in the core, so their moment and levels are left out. Its PAW file is pslibrary's, regenerated with an added f projector that was set by agreement with VASP.", "r²SCAN+rVV10 puts Cu's and Ag's filled d levels too high, so such a compound's gap is typically 0.6 to 1.1 eV too narrow, and can close.", "The ground state's values with spin–orbit coupling are our DFT code's without it, plus the changes that VASP finds in r²SCAN, since our DFT code can't add it with our PAW files that hold 4f electrons in the core."], "caution": "Some of these results are doubtful; see the notes after them.", "structure": {"cell": {"a": 17.529, "b": 4.064, "c": 8.636, "beta": 102.39}, "sites": [["Ag", "4i", 0.0177, 0, 0.7091], ["Ra", "4i", 0.3629, 0, 0.9294], ["Ho", "4i", 0.3373, 0, 0.4224], ["S", "2a", 0, 0, 0], ["S", "2d", 0, 0.5, 0.5], ["S", "4i", 0.1755, 0, 0.373], ["S", "4i", 0.1739, 0, 0.7932]], "relaxed_in": "r²SCAN+rVV10", "starting_structure": "a guess, made by putting other elements into another crystal's structure, with its cell estimated from like compounds, by learned potentials and a fit to DFT's volumes"}, "values": {"refractive_index_at_long_wavelengths": 2.42, "electronic_permittivity": 5.83, "refractive_index_at_589_nm": 2.58, "refractive_index_at_589_nm_by_polarisation": {"nearly perpendicular to the bc plane": 2.54, "at 4° from c": 2.58, "along b": 2.62}, "birefringence_at_long_wavelengths": 0.024, "birefringence_at_589_nm": 0.081, "abbe_number": null, "onset_of_direct_absorption_at_1_per_μm_eV": 2.67, "onset_above_band_gap_eV": 0.7, "onset_of_direct_absorption_at_10_per_μm_eV": 3.52, "direct_absorption_at_589_nm_per_μm": 0.011, "efficiency_of_an_ideal_solar_cell_0.5_μm_thick_by_direct_absorption_percent": 10.8}, "ground_state": {"method": "r²SCAN+rVV10", "program": "our DFT code", "energy_above_hull_meV_per_atom": 19, "magnetic_order_without_4f_moments": "none"}, "notes_on_the_results": {"notes": ["Every transition is moved up by 0.63 eV, which makes the least direct gap 2.02 eV, as in HSE06. The band gap in HSE06 is 1.97 eV, and without phonons nothing is absorbed between the two.", "The transition across r²SCAN+rVV10's least direct gap, at the zone-boundary point k = (1, 0, 0), is forbidden or nearly so: its Kane energy 2|p|²/m is under 0.01 eV. The first transition at that point whose mean Kane energy is 1 eV or more lies 1.61 eV higher.", "Direct absorption that is under 1 per μm, but can still matter in a thick piece, begins at the least direct gap of 2.02 eV.", "Some polarisation reaches 1 per μm at 2.18 eV, and at 3.03 eV all of them do, a spread of 0.85 eV. The first polarisation lies along b and the last at 29° from a, 90° apart. In between, the strongest absorption falls back to 1.4 per μm, at 2.34 eV.", "Up to 9 eV, the mean ε₂, smoothed by 0.1 eV, has peaks of 6.5 at 4.7 eV and 7.3 at 6.7 eV.", "Light of 589 nm lies above the direct gap, so the index there is the real part of a complex one, which we haven't tested and which can change fast with the wavelength. The mean index rises by 0.1331 from 656 to 486 nm, for an Abbe number of 11.9, which doesn't count, since the crystal absorbs at or near those wavelengths.", "Sunlight (AM1.5G) offers 15.2 mA/cm² above the band gap of 1.97 eV, of which a film 500 nm thick on a mirror, with no reflection at its front, absorbs 7.1 by direct transitions. With only the radiative loss of a perfect absorber with that gap, a film's efficiency would be 10.8%."]}, "run_times": {"this_property": ["Our DFT code, HSE06 single point with band energies (12 atoms, 64 k-points, bands at 3 k-points): 4.0 min on 32 vCPUs (Intel Xeon).", "Our DFT code, r²SCAN+rVV10 single point with independent-particle optics, 2 runs (12 atoms, 60 k-points): 42 s (1 k-point for the optics, 39 empty bands) and 16 min (75 empty bands, k·p interpolation between the k-points) on 4 vCPUs (AMD EPYC).", "Together these used 3.2 vCPU-hours."]}}